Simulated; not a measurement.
{"formula": "Li2CaUF8", "space_group": "I-4", "property": "effective masses", "method": {"name": "r²SCAN+U without spin–orbit coupling or phonons, as the bare bands' conductivity masses, averaged over each edge's carriers at 300 K", "program": "The DFT code and BoltzTraP2 26.3.1"}, "notes": ["A carrier's mass is the harmonic mean over directions.", "The distance to the next band is the least at one k-point, among the states within 0.1 eV of the edge.", "The masses are averaged over magnetic domains.", "A density-of-states mass is that of one band with both spins which would hold as many carriers.", "The moments are held in their order, which a real crystal may have lost at 300 K. Another order, even of nearly the same energy, can halve or double a heavy mass.", "Values are capped at 50 mₑ. A heavier mass is only rough, and the interpolation's noise can make it far too light.", "These masses can depend strongly on the U, and with the same U two codes differed by a quarter in one of our tests. Real carriers in such a crystal may hop as small polarons, which are left out.", "In reality an actinide's 5f bands are much changed by spin–orbit coupling and by correlation, which are left out, so the figures for any edge that is made of them are only a rough guide.", "Coordinates of k are in the reciprocal axes of the conventional cell.", "The remaining notes are on the crystal's structure and ground state.", "The ground state's moments on uranium are the spins alone, without the orbital moments that spin–orbit coupling brings. The real moments on uranium, and their order, may be quite different, or they may vanish.", "In our tests on UO₂, CeO₂ and CeF₃, the gap in r²SCAN+U was about 1 to 3 eV too narrow (against the measured gaps in Chen and Kaltsoyannis, J. Phys. Chem. C 126, 11426, 2022; Lukens et al., Chemical Science, 2023; and Itoh et al., Journal of Luminescence, 2009).", "With spin–orbit coupling a gap in r²SCAN+U is usually too narrow, so it needn't be nearer the real one than the gap without.", "r²SCAN+U can choose the wrong magnetic order, or give one to a crystal that really has none."], "caution": "Some of these results are doubtful; see the notes after them.", "values": {"electron_mass_mₑ": "over 50", "electron_masses_by_direction_mₑ": {"in the ab plane": "over 50", "along c": "over 50"}, "electron_density_of_states_mass_mₑ": 33, "effective_density_of_conduction_states_at_300_K_per_cm3": 4.8e+21, "conduction_bottom_at": "zone-boundary point k = (0.5, 0, 0.5)", "distance_to_the_next_conduction_band_of_its_spin_eV": 0.27, "distance_to_the_conduction_bottom_of_the_other_spin_eV": 1.04, "hole_mass_mₑ": "over 50", "hole_masses_by_direction_mₑ": {"in the ab plane": "over 50", "along c": "over 50"}, "hole_density_of_states_mass_mₑ": 28, "effective_density_of_valence_states_at_300_K_per_cm3": 3.8e+21, "valence_top_at": "zone-boundary point k = (0, 0, 1)", "distance_to_the_next_valence_band_of_its_spin_eV": 0.14, "distance_to_the_valence_top_of_the_other_spin_eV": "over 3"}, "structure": {"cell": {"a": 5.215, "c": 10.992}, "sites": [["Li", "2a", 0, 0, 0], ["Li", "2c", 0, 0.5, 0.25], ["Ca", "2b", 0, 0, 0.5], ["U", "2d", 0, 0.5, 0.75], ["F", "8g", 0.1591, 0.2744, 0.9156], ["F", "8g", 0.1645, 0.778, 0.3274]], "relaxed_in": "r²SCAN+U (U = 1 eV on uranium)", "starting_structure": "a calculated one, made by putting other elements into a structure from the Materials Project or the Crystallography Open Database and relaxing it with the learned potential PET-OMat"}, "ground_state": {"method": "r²SCAN+U", "program": "dft", "energy_above_hull_meV_per_atom": 4, "magnetic_order": "ferromagnetic", "kind_of_order_is_decided_in_this_method": false}, "notes_on_the_results": {"notes": ["The conduction band comes within 0.02 eV of its bottom at the zone-boundary point k = (0.5, 0, 0.5) too.", "Electrons, whose edge lies at the zone-boundary point k = (0.5, 0, 0.5): 1300 mₑ in the ab plane and 780 along c, with a harmonic mean of 1100. Their band comes within 0.02 eV of that edge at the zone-boundary point k = (0.5, 0, 0.5), where the gap counts as direct. Their density-of-states mass, that of one band with both spins which would hold as many carriers as all their valleys do, is 33.4 mₑ. At the edge's own wavevector, the next band of its spin lies 0.29 eV higher. Among the states within 0.1 eV of the edge, that vertical distance falls to about 0.27 eV. The other spin's edge lies about 1.04 eV higher.", "The valence band comes within 0.02 eV of its top at the zone-boundary point k = (0.5, 0, 0.5) too.", "Holes, whose edge lies at the zone-boundary point k = (0, 0, 1): 280 mₑ in the ab plane and 290 along c, with a harmonic mean of 280. Their band comes within 0.02 eV of that edge at the zone-boundary point k = (0.5, 0, 0.5), where the gap counts as direct. Their density-of-states mass, that of one band with both spins which would hold as many carriers as all their valleys do, is 28.5 mₑ. At the edge's own wavevector, the next band of its spin lies 0.17 eV lower. Among the states within 0.1 eV of the edge, that vertical distance falls to about 0.14 eV. The other spin's edge lies about 3.40 eV lower.", "The gap of these bands, 1.85 eV, is well under HSE06's, 3.44, so their edges may be other states than the real ones, or have other shapes.", "The remaining notes are on the crystal's structure and ground state.", "The magnetic order is undecided, since the lowest states are too close to rank with confidence.", "An order of the f orbitals strains the crystal by up to 0.5% and shifts atoms by up to 0.04 Å, which is averaged out in the structure that is given."], "on_the_method": {"known_error": "We have no test on magnets or on bands as narrow as its electrons' and holes', whose masses depend strongly on the functional and the U, and whose real carriers often hop as small polarons."}}, "run_times": {"this_property": ["r²SCAN+U single point with band energies, 5 runs (12 atoms, 288 k-points, spin-polarised): from 39 s (bands at 197 k-points) to 80 s (bands at 320 k-points) on 16 vCPUs (AMD EPYC), summing to 4.7 min.", "BoltzTraP2, band interpolation and Boltzmann transport (12 atoms, 4 bands, 197 irreducible k-points): 8 s on 4 vCPUs (Intel Xeon).", "Together these used 75 vCPU-minutes."]}}